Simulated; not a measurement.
{"formula": "BiF3", "space_group": "Pnma", "property": "quasiparticle band gap", "method": {"name": "G₀W₀ from r²SCAN, without phonons or spin–orbit coupling, but for the values that name the coupling", "program": "dft", "known_error": "In our tests on nine simple compounds of Tl, Pb or Bi, G₀W₀ from r²SCAN was 0.3 eV too wide on average with spin–orbit coupling."}, "notes": ["For the gap with spin–orbit coupling, each band edge is moved as the coupling moves it in r²SCAN.", "Excitons absorb light below this gap: in our calculations on halides by 0.1 eV in a network with a narrow gap, as in PbI₂, and by 0.5 to 2.3 eV where the gap is wide or the complexes are separate, as in NaCl, LiF and Cs₂TiBr₆.", "The DFT code gives the quasiparticle levels, and our own scripts extrapolate them in plane waves and k-points and interpolate them onto a denser mesh of k-points.", "Coordinates of k are in the reciprocal axes of the conventional cell."], "caution": "Some of these results are doubtful; see the notes after them.", "structure": {"cell": {"a": 6.554, "b": 7.05, "c": 4.814}, "sites": [["Bi", "4c", 0.1373, 0.25, 0.0358], ["F", "4c", 0.4633, 0.25, 0.8759], ["F", "8d", 0.1641, 0.5593, 0.8592]], "relaxed_in": "r²SCAN", "starting_structure": "a calculated one from the Materials Project"}, "values": {"band_gap_eV": 7.4, "gap_type": "indirect, but nearly direct", "valence_top_at": "near k = (0.2, 0, 0)", "conduction_bottom_at": "zone-boundary point k = (0.5, 0, 0.5)", "least_direct_gap_eV": 7.51, "least_direct_gap_at": "near k = (0.2, 0, 0.22)", "numerical_error_eV": 0.11, "quasiparticle_weight_at_valence_top": 0.8, "quasiparticle_weight_at_conduction_bottom": 0.84, "gap_between_the_same_states_in_r²SCAN_eV": 5.33, "gap_between_the_same_states_with_bare_exchange_eV": 13.6, "band_gap_with_spin_orbit_eV": 6.3, "conduction_bottom_with_spin_orbit_at": "near k = (0, 0.25, 0.21)", "least_direct_gap_with_spin_orbit_eV": 6.4}, "ground_state": {"method": "r²SCAN", "program": "dft", "energy_above_hull_meV_per_atom": 0, "band_gap_eV": 5.32, "band_gap_with_spin_orbit_eV": 4.22, "magnetic_order": "none"}, "notes_on_the_results": {"notes": ["In r²SCAN the valence-band top is at a point near k = (0.07, 0.25, 0), where G₀W₀'s band is too near its own top to tell which is higher.", "In r²SCAN the conduction-band bottom is at a point near k = (0.28, 0, 0.35), where G₀W₀'s band is too near its own bottom to tell which is lower.", "On 32 k-points, with the screening and the empty bands cut off at 100 eV, G₀W₀'s gap is an unconverged 6.95 eV. Extrapolating the mesh, from 16 and 32 points, changes that by −0.01 eV. Extrapolating the basis, by runs with harder PAW files and cutoffs of up to 260 eV on a coarser mesh, and by a remainder that is fitted to higher cutoffs in small cells, changes it by +0.46 eV. An edge lies between the mesh's points, where the correction is interpolated. The numerical error is about ±0.11 eV, mostly from the basis."]}, "run_times": {"this_property": ["G₀W₀@r²SCAN quasiparticle energies with their ground state, 4 runs (16 atoms): from 11 s (2 k-points, 577 bands, 100 eV screening cutoff) to 37 s (2 k-points, 1,158 bands, 165 eV screening cutoff) on 4 vCPUs (AMD EPYC), summing to 1.7 min.", "G₀W₀@r²SCAN quasiparticle energies with their ground state, 2 runs (16 atoms): 19 s (32 k-points, 577 bands, 100 eV screening cutoff) and 27 s (2 k-points, 2,205 bands, 260 eV screening cutoff) on 16 vCPUs (AMD EPYC).", "r²SCAN single point with band energies, 2 runs (16 atoms, 48 k-points): 10 s (bands at 5 k-points) and 11 s (bands at 7 k-points) on 4 vCPUs (AMD EPYC).", "r²SCAN+SOC single point with band energies (16 atoms, 48 k-points, with a search for the band edges over many further k-points): 13 s on 16 vCPUs (AMD EPYC).", "Together these used 24 vCPU-minutes."]}}